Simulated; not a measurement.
{"series": "O on P's site in AlP, at each charge, as a scatterer of heat", "what_changes": "the charge", "about": "These values are gathered from the members' own records, and the series may have further members that aren't given here. A pair of members is compared in the methods that have both. The methods disagree on it if two put it in opposite orders, each by more than any stated margin, and it's otherwise too close to tell if one is within that margin. Signs are counted likewise. A percentage is null where the mean size is within the margin. Agreement between methods doesn't show that they're right.", "quantities": [{"quantity": "the thermal resistivity that 1e20 defects per cm³ add at 300 K, in m K/kW", "methods_and_checks": ["Each value is from VASP's force constants in that method, our T-matrix for one defect, and phono3py's Boltzmann equation, with our own sum over the three lowest branches. HSE06 and PBEsol take part of their force constants from r²SCAN, so the three aren't independent. Scattering by free carriers is left out, and for dopants that give them the measured added resistivity is typically four times r²SCAN's. For other impurities r²SCAN's is typically off by a factor of 1.6, either way. Both missed our pass mark of 1.5. Defects nearly always lower the conductivity, so the tally of signs says little here."], "members": [{"member": "a charge of +1", "note": "In r²SCAN the guest has moved 0.5 Å off the site of the P that it replaces, so it isn't a plain substitution.", "r²SCAN": 9.76, "HSE06": 9.98, "PBEsol": 11.4}, {"member": "a charge of −1", "note": "In r²SCAN the guest has moved 0.8 Å off the site of the P that it replaces, so it isn't a plain substitution.", "r²SCAN": 10.3, "HSE06": 10.7, "PBEsol": 11.0}], "agreement": {"all methods": {"on_each_member's_sign": {"agree": 2, "disagree": 0}, "on_each_pair's_order": {"agree": 0, "disagree": 1}}, "HSE06 against r²SCAN": {"on_each_member's_sign": {"agree": 2, "disagree": 0}, "on_each_pair's_order": {"agree": 1, "disagree": 0}, "mean_difference": 0.31, "mean_absolute_difference_as_percent_of_the_mean_size": 3.1, "mean_absolute_difference_in_changes_between_members_as_percent_of_their_mean_size": 33.3}, "PBEsol against r²SCAN": {"on_each_member's_sign": {"agree": 2, "disagree": 0}, "on_each_pair's_order": {"agree": 0, "disagree": 1}, "mean_difference": 1.17, "mean_absolute_difference_as_percent_of_the_mean_size": 11.7, "mean_absolute_difference_in_changes_between_members_as_percent_of_their_mean_size": 174.1}}}, {"quantity": "the fall in the conductivity, as a mean over directions, at 300 K with 1e20 defects per cm³, in per cent", "methods_and_checks": ["Each value is from VASP's force constants in that method, our T-matrix for one defect, and phono3py's Boltzmann equation, with our own sum over the three lowest branches. HSE06 and PBEsol take part of their force constants from r²SCAN, so the three aren't independent. Scattering by free carriers is left out, and for dopants that give them the measured added resistivity is typically four times r²SCAN's. For other impurities r²SCAN's is typically off by a factor of 1.6, either way. Both missed our pass mark of 1.5. Defects nearly always lower the conductivity, so the tally of signs says little here."], "members": [{"member": "a charge of +1", "note": "In r²SCAN the guest has moved 0.5 Å off the site of the P that it replaces, so it isn't a plain substitution.", "r²SCAN": 51.2, "HSE06": 51.6, "PBEsol": 49.1}, {"member": "a charge of −1", "note": "In r²SCAN the guest has moved 0.8 Å off the site of the P that it replaces, so it isn't a plain substitution.", "r²SCAN": 52.5, "HSE06": 53.3, "PBEsol": 48.0}], "agreement": {"margin": 1.0, "all methods": {"on_each_member's_sign": {"agree": 2, "disagree": 0}, "on_each_pair's_order": {"agree": 0, "disagree": 1}}, "HSE06 against r²SCAN": {"on_each_member's_sign": {"agree": 2, "disagree": 0}, "on_each_pair's_order": {"agree": 1, "disagree": 0}, "mean_difference": 0.6, "mean_absolute_difference_as_percent_of_the_mean_size": 1.2, "mean_absolute_difference_in_changes_between_members_as_percent_of_their_mean_size": 30.8}, "PBEsol against r²SCAN": {"on_each_member's_sign": {"agree": 2, "disagree": 0}, "on_each_pair's_order": {"agree": 0, "disagree": 1}, "mean_difference": -3.3, "mean_absolute_difference_as_percent_of_the_mean_size": 6.4, "mean_absolute_difference_in_changes_between_members_as_percent_of_their_mean_size": 184.6}}}, {"quantity": "the guest's mean stiffness against being moved alone, as a change in per cent from that of the atom that it replaces", "methods_and_checks": ["Each value is from VASP's force constants in that method, our T-matrix for one defect, and phono3py's Boltzmann equation, with our own sum over the three lowest branches. HSE06 and PBEsol take part of their force constants from r²SCAN, so the three aren't independent. Scattering by free carriers is left out, and for dopants that give them the measured added resistivity is typically four times r²SCAN's. For other impurities r²SCAN's is typically off by a factor of 1.6, either way. Both missed our pass mark of 1.5."], "members": [{"member": "a charge of +1", "note": "In r²SCAN the guest has moved 0.5 Å off the site of the P that it replaces, so it isn't a plain substitution.", "r²SCAN": -25.0, "HSE06": -25.0, "PBEsol": -24.0}, {"member": "a charge of −1", "note": "In r²SCAN the guest has moved 0.8 Å off the site of the P that it replaces, so it isn't a plain substitution.", "r²SCAN": -15.0, "HSE06": -16.0, "PBEsol": -17.0}], "agreement": {"margin": 2.0, "all methods": {"on_each_member's_sign": {"agree": 2, "disagree": 0}, "on_each_pair's_order": {"agree": 1, "disagree": 0}}, "HSE06 against r²SCAN": {"on_each_member's_sign": {"agree": 2, "disagree": 0}, "on_each_pair's_order": {"agree": 1, "disagree": 0}, "mean_difference": -0.5, "mean_absolute_difference_as_percent_of_the_mean_size": 2.5, "mean_absolute_difference_in_changes_between_members_as_percent_of_their_mean_size": 10.0}, "PBEsol against r²SCAN": {"on_each_member's_sign": {"agree": 2, "disagree": 0}, "on_each_pair's_order": {"agree": 1, "disagree": 0}, "mean_difference": -0.5, "mean_absolute_difference_as_percent_of_the_mean_size": 7.5, "mean_absolute_difference_in_changes_between_members_as_percent_of_their_mean_size": 30.0}}}]}